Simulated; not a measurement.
{"formula": "CaMg4In5", "space_group": "P4/mmm", "property": "orbital make-up of the electronic states", "method": {"name": "r²SCAN, with Löwdin's projections of the states", "program": "our DFT code", "known_error": "In our tests on 61 crystals, our DFT code and VASP agreed within 0.05 eV on a centre and 1 point on a share nine times in ten, but another choice of orbitals often changes a share by 10 to 60% of itself, and typically moves a centre by 0.1 eV, or by 0.3 for an early metal's d and 0.7 for a metal's p."}, "notes": ["Our DFT code projects the states on free atoms' orbitals, made orthogonal by Löwdin's method, and our own script averages over energy, so counts and shares are approximate.", "A shell's centre is the mean energy of the middle 80% of its filled states, over all its element's atoms, and its marks are the means around their 10% and 90% points. Its count includes its share of the bonds, so a formally empty shell has one too.", "Energies are from the Fermi level, and states are counted down to −17 eV. A shell may have gaps between its marks, so its centre is a mean and needn't be a level. Weight in a distant band can pull a mark far out, and the centre too.", "Densities of states are of both spins, and are converged to about 5%, except beside narrow peaks and in dips. Those at the Fermi level are averaged over about 0.1 eV, so beside a steep edge they take in its tail.", "The rest of the states lies in shells that aren't named, such as most elements' outer s, or in no orbital, as between the atoms. Most metals' empty p shells aren't projected on, so their neighbours' counts and shares take in part of that weight.", "The empty d shell of Ca is projected on for the shares, and not for the counts.", "The d shell of Ca is wide enough to take in part of the neighbours' states, so its weight at the Fermi level can be too high.", "These states are calculated without spin–orbit coupling, which would split In 5p."], "values": {"filled_shells": {"In 5s": {"electrons_per_atom": 1.5, "centre_eV": -5.35, "lower_mark_eV": -8.1, "upper_mark_eV": -1.5}, "In 5p": {"electrons_per_atom": 2.7, "centre_eV": -2.72, "lower_mark_eV": -6.4, "upper_mark_eV": -0.6}}, "states_at_the_fermi_level_per_eV_per_atom": 0.35, "mean_states_per_eV_per_atom_in_ranges_from_the_fermi_level": {"−1.5 to 0 eV": 0.38, "−0.3 to 0 eV": 0.36, "0 to 0.3 eV": 0.36, "0 to 1.5 eV": 0.45}, "shares_at_the_fermi_level_percent": {"In 5p": 60, "In 5s": 14, "Ca 3d": 8, "the rest": 18}, "states_at_the_fermi_level_per_eV_per_atom_of_its_element": {"Ca 3d": 0.29, "In 5s": 0.096, "In 5p": 0.43}}, "structure": {"cell": {"a": 3.758, "c": 16.945}, "sites": [["Ca", "1a", 0, 0, 0], ["Mg", "2g", 0, 0, 0.214], ["Mg", "2g", 0, 0, 0.4044], ["In", "1d", 0.5, 0.5, 0.5], ["In", "2h", 0.5, 0.5, 0.1208], ["In", "2h", 0.5, 0.5, 0.3087]], "relaxed_in": "r²SCAN", "starting_structure": "a calculated one from the Alexandria database"}, "ground_state": {"method": "r²SCAN", "program": "our DFT code", "energy_above_hull_meV_per_atom": 59, "magnetic_order": "none"}, "notes_on_the_results": {"notes": ["Within 1.5 eV of the Fermi level the density of states, per eV and atom and averaged over about 0.1 eV, is highest (0.53) at +1.05 eV. Within 1.5 eV of the Fermi level it is lowest (0.34) at +0.05 eV."]}, "run_times": {"this_property": ["Our DFT code, r²SCAN single point with density of states, 2 runs (10 atoms, 300 k-points, 1,296-point k-mesh for the density of states): 19 to 20 s each on 16 vCPUs (AMD EPYC).", "Of these, the runs added for the analysis of the shells (methods run: r²SCAN) used 5.3 vCPU-minutes.", "Of these, the runs added for the analysis of the Fermi level (methods run: r²SCAN) used 5.1 vCPU-minutes.", "A calculation may also rest on runs that weren't added for it."]}}